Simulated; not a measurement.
{"property": "capture of carriers at a defect's level", "host": "monoclinic HfO₂", "formula": "HfO2", "space_group": "P2_1/c", "defect": "Sn on a site of Hf next to a vacancy of Hf", "symbol": "Sn_Hf–v_Hf", "level": "(-1/-2)", "series": ["Capture at the levels of Sn_Hf–v_Hf in monoclinic HfO₂", "Capture at the (-1/-2) level of Sn_Hf in monoclinic HfO₂, alone and with a neighbouring defect", "Capture at the (-1/-2) level of v_Hf in monoclinic HfO₂, alone and with a neighbouring defect"], "method": "Every value is calculated by DFT, and not measured, in our plane-wave PAW DFT code. Each is under its method's name: the screened hybrid HSE06; DD-r²SCAN, which is r²SCAN with a share of 1/ε∞ = 0.22 of unscreened exact exchange; the middle-range hybrid HISS; or plain r²SCAN, whose gap is too narrow. The cell has 144 sites, on r²SCAN's lattice, with one mean-value k-point and smooth cutoffs centred on 510 eV (HSE06 and HISS) and 540 eV (DD-r²SCAN and r²SCAN). Each charge's start came from a search of many sites, shapes and spins in r²SCAN and HSE06, on an earlier build. HSE06 relaxed those starts. To find two states that a downhill path joins, one charge's structure is then given the other charge and relaxed. Each method relaxed both states at those spins, and followed each along the line through the minima, with closed shells kept unpolarised. Lower electronic states were searched for at both minima's structures, and not at the other points. The points take a looser SCF tolerance than the default, which moved a test's energy by under 0.2 meV. Where the carrier leaves its orbital on the defect, the difference of the two curves is extended as a straight line. Levels have Kumagai and Oba's correction (Phys. Rev. B 89, 195205), and count from that method's own band edges. The ions beyond the cell are added, as a second vibration that a point charge displaces, to the relaxation energies, Huang–Rhys factors, light, barriers and cross-sections. Cross-sections follow Alkauskas, Yan and Van de Walle (Phys. Rev. B 90, 075202), on each method's anharmonic curves. All take HSE06's electron–phonon coupling with the bands within 26 meV of the edge, uncorrected for the cell's charge, and a point charge's Sommerfeld factor at HSE06's harmonic mean mass. That analysis is by our own code. There is no spin–orbit coupling, dispersion term, vibrational entropy or narrowing of the gap by vibrations.", "lab_check": {"result": "This kind missed most of the marks that were set before it was compared with measurements. Only its levels passed. The figures are HSE06's, mostly for Si, Ge and GaN, and no gate oxide or silicon nitride was checked.", "levels": "Passed in HSE06 and DD-r²SCAN, and missed in the other two. 55 of 57 were found, and missed by 0.13 eV on average (10% of the gap), and by up to 0.67. DD-r²SCAN's missed by 0.13, HISS's by 0.18 and r²SCAN's by 0.28. Differences within a host missed by 0.14 eV, which is 90% of their mean size, though those over 0.2 eV had the right sign in 93% of pairs. The only three in oxides (Ga₂O₃ and ZnO) were all about 0.4 eV too shallow (34 to 71% of their depth). HSE06's gaps of GaN and AlN are 8% too narrow, and the other hybrids' 5 to 16% too wide. Oxides' gaps may be further off.", "relaxation_energies": "Missed. 20 were too large by 0.17 eV on average (53% of the measured mean), as an offset and not a factor, and the other hybrids' were larger still. In GaN about 0.07 eV of that comes from how the measured ones are defined. Changes within a host were good to 28%, and those over 0.1 eV had the right sign in 96% of pairs. Ten phonon energies were 37% too low, largely as they leave out the ions beyond the cell.", "light": "Missed. All 16 energies were too low, by 0.45 eV on average (17%; DD-r²SCAN's missed by 12% and HISS's by 11%) and by up to 1.3 in ZnO, though changes over 0.2 eV within a host all had the right sign. Ten widths in GaN were within 11% on average, but their order was unreliable.", "cross_sections": "Missed badly. 30 of 44 got a value. The 16 that release under three times their relaxation energy were off by a median factor of 10, and by up to 10⁵. The other 14 were off by a median factor of about 6,000, and by up to 10¹⁰ or more, nearly all too low, as were all 7 at attractive centres.", "barriers": "Missed. The cross-sections' own had a value for only 11, which missed by 0.02 eV on average, or as much as their size. Of the 16 classical barriers on the curves, 8 were under 0.1 eV, and the rest were 0.12 to 2.3 eV. So a high barrier or a small cross-section here doesn't show that the real capture is slow."}, "known_error": "A random sample, of 69 levels of 25 defects, was repeated in HSE06 in a cell about twice as large, at one k-point. In gaps over 2 eV the levels moved by 0.3% of the gap on average, the relaxation energies by 1.5% of their mean and the barriers by 5% of theirs. In narrower gaps those were 1.3%, 7% and 27%, the last mostly in a few cases. Cross-sections typically moved under twofold, but at worst by over 10⁵ (in Ge). By the later, fuller set of those repeats, about one in nine distances between the minima, and one in seven Huang–Rhys factors, moved by 10% or more. Searching 26 crossings in all coordinates changed their barriers by about 20% of their mean, and lowered 5 by over 0.1 eV. In a small cell, VASP's HSE06 repeated 172 sums of the two relaxation energies to 0.3% of their mean in the wider gaps, and to 0.5% in the narrower. In one more it ended in another electronic state, and was 55% higher. A barrier that rests on an extended curve is rough. Searching 61 defects again, with three times the random moves, found a lower state at 7 of their 183 stable charges (4%).", "definitions": "Q is the mass-weighted distance along the straight line from the higher charge's minimum (x = 0) to the lower's (x = 1). A charge's relaxation energy is its energy at the other's structure above its own minimum. Its phonon energy is from the cell's curvature along Q about that minimum, and its Huang–Rhys factor counts the phonons in its relaxation. A barrier on the curves is the least classical energy at which the two states meet, with the carrier at its band's edge. Tunnelling or a crossing off the line can make a real activation energy far lower, and a repulsive centre's field adds to it. Marcus's is (released − λ)²/4λ, for the mean relaxation energy λ, where the two are within twofold. A capture is inverted if it releases more than the final charge's relaxation energy. Light's energies are vertical ones, between the level and that band's edge. They're given where they lie in the gap and both charges keep the carrier on the defect, and don't show that it glows. A width is at half height, for a Gaussian. It takes one vibration along the line for all those in the cell, and so is narrower than they would give wherever soft and stiff ones both take part. A cross-section is for direct capture by many phonons alone, into one final structure, and is the coefficient over √(3kT/m), with the density-of-states mass. It leaves out capture through excited or hydrogen-like states, other vibrations, Auger capture and light, so a real one can be far larger. The carrier is taken to be in its band, though many oxides trap holes by themselves. A host's atom between the sites, with an empty site beside it, has sometimes just swung aside by about 1 Å, with its bonds whole. A small v is a vacancy.", "notes_with_values_in_HSE06_unless_they_name_another_method": ["In this host HSE06 traps a hole with no defect, about 0.11 eV from its band's edge. So a defect binds one only by as much as its level is deeper than that."], "band_gap_eV": {"HSE06": 5.72, "DD-r²SCAN": 6.58, "HISS": 6.58, "r²SCAN": 4.59}, "level_above_valence_band_eV": {"HSE06": 2.03, "DD-r²SCAN": 2.44, "HISS": 2.55, "r²SCAN": 1.22}, "distance_between_the_minima_u½Å": {"HSE06": 4.32, "DD-r²SCAN": 4.31, "HISS": 4.24, "r²SCAN": 4.2}, "longest_move_of_an_atom_Å": {"HSE06": 0.36, "DD-r²SCAN": 0.36, "HISS": 0.34, "r²SCAN": 0.36}, "part_of_each_relaxation_energy_from_ions_beyond_the_cell_eV": 0.28, "states": [{"charge": -1, "net_spin_μB": 1, "structure_in_HSE06": "One O lies between the sites, with 1 O at 1.30 Å and 2 Hf at 2.35 to 2.87 Å. One Sn lies on a 7-fold site of Hf, with 6 O at 2.01 to 2.23 Å. A 7-fold site of Hf is empty, 1.91 Å from the O and 3.51 Å from the Sn. A 3-fold site of O is empty, 1.04 Å from the O and 2.27 Å from the Sn. The two empty sites are 2.04 Å apart. Those two atoms are 3.15 Å apart.", "relaxation_is_a_rough_one_from_an_extended_curve_in": "r²SCAN", "relaxation_energy_eV": {"HSE06": 1.54, "DD-r²SCAN": 1.62, "HISS": 1.75, "r²SCAN": 1.16}, "phonon_energy_meV": {"HSE06": 23, "DD-r²SCAN": 24, "HISS": 25, "r²SCAN": 22}, "Huang_Rhys_factor": {"HSE06": 58.0, "DD-r²SCAN": 59.0, "HISS": 62.0, "r²SCAN": 44.0}}, {"charge": -2, "net_spin_μB": 0, "structure_in_HSE06": "One Sn lies on a 7-fold site of Hf, with 6 O at 2.00 to 2.23 Å. A 7-fold site of Hf is empty, 2.15 Å from the O and 3.50 Å from the Sn. A 3-fold site of O is empty, 1.36 Å from the O and 2.26 Å from the Sn. The two empty sites are 2.04 Å apart. Those two atoms are 3.41 Å apart.", "relaxation_energy_eV": {"HSE06": 1.62, "DD-r²SCAN": 1.69, "HISS": 1.74, "r²SCAN": 1.46}, "phonon_energy_meV": {"HSE06": 27, "DD-r²SCAN": 28, "HISS": 29, "r²SCAN": 26}, "Huang_Rhys_factor": {"HSE06": 52.0, "DD-r²SCAN": 54.0, "HISS": 54.0, "r²SCAN": 48.0}}], "electron_capture": {"reaction": "Sn_Hf–v_Hf(-1) + e⁻ → Sn_Hf–v_Hf(-2)", "centre": "repulsive", "energy_released_eV": {"HSE06": 3.69, "DD-r²SCAN": 4.14, "HISS": 4.03, "r²SCAN": 3.36}, "Marcus's_barrier_eV": {"HSE06": 0.7, "DD-r²SCAN": 0.94, "HISS": 0.75, "r²SCAN": 0.8}, "emitted_light_eV": {"HSE06": 2.07, "DD-r²SCAN": 2.45, "HISS": 2.29, "r²SCAN": 1.9}, "its_width_at_0_K_eV": {"HSE06": 0.53, "DD-r²SCAN": 0.54, "HISS": 0.55, "r²SCAN": 0.51}, "absorbed_light_that_frees_the_carrier_eV": {"HSE06": 5.23, "DD-r²SCAN": 5.76, "HISS": 5.78}, "direct_multiphonon_cross_section_at_300_K_cm²": {"HSE06": "under 1e-24", "DD-r²SCAN": "under 1e-24", "HISS": "under 1e-24", "r²SCAN": 2.5e-24}, "in_HSE06": {"coupling_eV_per_u½Å": 0.034, "coupling_taken_at": "Sn_Hf–v_Hf(-2)", "Sommerfeld_factor_at_300_K": 0.009}}, "hole_capture": {"reaction": "Sn_Hf–v_Hf(-2) + h⁺ → Sn_Hf–v_Hf(-1)", "centre": "attractive", "energy_released_eV": {"HSE06": 2.03, "DD-r²SCAN": 2.44, "HISS": 2.55, "r²SCAN": 1.22}, "barrier_rests_on_an_extended_curve_in": "HSE06, DD-r²SCAN, HISS and r²SCAN", "barrier_on_the_curves_eV": {"HSE06": 0.06, "r²SCAN": 0.0}, "Marcus's_barrier_eV": {"HSE06": 0.03, "DD-r²SCAN": 0.09, "HISS": 0.09, "r²SCAN": 0.0}, "emitted_light_eV": {"HSE06": 0.49, "DD-r²SCAN": 0.82, "HISS": 0.8}, "its_width_at_0_K_eV": {"DD-r²SCAN": 0.53, "HISS": 0.57}, "absorbed_light_that_frees_the_carrier_eV": {"HSE06": 3.65, "DD-r²SCAN": 4.13, "HISS": 4.29, "r²SCAN": 2.69}, "doubts_on_the_cross_section": "With the coupling at Sn_Hf–v_Hf(-2) instead, HSE06 gives 7.3e-15 cm². A value over 1.4e-14 cm² passes what s-wave scattering allows at 300 K, so it only shows that the capture is very fast.", "direct_multiphonon_cross_section_at_300_K_cm²": {"HSE06": 1.5e-13, "DD-r²SCAN": 1.5e-14, "HISS": 3e-14, "r²SCAN": 6.8e-13}, "its_range_among_the_hybrids_in_decades": 1.0, "in_HSE06": {"coupling_eV_per_u½Å": 0.018, "coupling_taken_at": "Sn_Hf–v_Hf(-1)", "Sommerfeld_factor_at_300_K": 30.0, "coefficient_at_300_K_cm³_per_s": 1e-06, "cross_section_cm²": {"150 K": 2e-13, "450 K": 1.3e-13}, "its_activation_energy_near_300_K_eV": -0.01}}, "agreement_between_methods": {"the_level_lies": {"in the gap's lower half": "HSE06, DD-r²SCAN, HISS and r²SCAN"}, "the_lower_barrier_on_the_curves_is": {"the hole's": "HSE06, DD-r²SCAN, HISS and r²SCAN"}, "the_electron's_capture_is": {"inverted": "HSE06, DD-r²SCAN, HISS and r²SCAN"}, "the_hole's_capture_is": {"inverted": "HSE06, DD-r²SCAN, HISS and r²SCAN"}, "range_of_λ_among_the_hybrids_as_percent_of_its_mean": 10}, "atoms_in_HSE06": {"orbital_that_takes_the_carrier": "By Löwdin's projections at x = 0.5 and one k-point, which can make like atoms differ, it has 47% on O1 (mostly p) and 35% on O2 (mostly p), and 1% on the half of the atoms that is furthest from the defect.", "bonds_and_near_distances_that_change_most_Å_from_-1_to_-2": ["Hf2–O1 2.871 → 2.414", "O10–O1 4.075 → 4.378", "O3–O1 2.972 → 3.240", "O1–O7 2.853 → 3.062", "Hf3–O2 2.294 → 2.099", "Hf2–O2 2.264 → 2.080", "O14–Hf2 2.107 → 2.251", "Hf1–O1 2.345 → 2.207", "O2–O1 1.298 → 1.431"], "shortest_distances_between_a_vacancy's_neighbours_Å": ["O–O 2.61 → 2.62 (2.57 in the perfect crystal)", "O–O 2.72 → 2.79 (2.53 in the perfect crystal)", "O–O 2.81 → 2.81 (2.57 in the perfect crystal)", "O–O 2.87 → 2.86 (3.25 in the perfect crystal)", "O–O 2.87 → 2.88 (2.65 in the perfect crystal)"], "columns": "atom | place at x = 0, in Å from the defect's middle | move to x = 1, in Å | moments at x = 0 and 1, in μB | Bader charges likewise", "nearest_atoms": ["O1 | 0.37 0.26 1.09 | 0.01 0.20 0.30 | 0.50 0.00 | -0.35 -0.70", "Sn1 | -0.28 0.88 -1.93 | -0.01 -0.01 0.01 | 0.00 0.00 | 2.58 2.57", "O2 | 0.35 -0.29 2.27 | -0.02 -0.16 0.22 | 0.40 0.00 | -0.46 -0.74", "O3 | -1.72 -0.14 -0.98 | -0.02 0.00 -0.01 | 0.01 0.00 | -1.32 -1.33", "O4 | 1.44 1.79 -1.40 | -0.02 -0.03 0.02 | 0.00 0.00 | -1.35 -1.35", "O5 | -0.88 2.29 -3.26 | 0.00 -0.01 0.00 | 0.00 0.00 | -1.38 -1.38", "O6 | 0.93 -0.66 -2.51 | -0.01 -0.01 0.00 | 0.00 0.00 | -1.35 -1.35", "Hf1 | 2.37 1.30 0.42 | -0.13 -0.04 0.08 | 0.01 0.00 | 2.75 2.76", "O7 | 1.23 -2.46 1.12 | 0.04 0.01 -0.06 | 0.01 0.00 | -1.27 -1.27", "O8 | -1.25 2.40 -0.64 | 0.00 0.01 0.00 | 0.00 0.00 | -1.39 -1.40", "O9 | -1.34 -0.22 -3.55 | 0.01 0.00 -0.01 | 0.00 0.00 | -1.40 -1.40", "O10 | -1.37 -2.92 -0.77 | 0.00 0.00 -0.01 | 0.00 0.00 | -1.33 -1.34", "O11 | -2.34 -0.08 1.95 | -0.03 0.00 -0.04 | 0.00 0.00 | -1.36 -1.36", "O12 | -1.87 -2.99 2.06 | 0.00 -0.01 0.00 | 0.00 0.00 | -1.34 -1.34", "Hf2 | -1.20 0.90 3.40 | 0.14 -0.04 -0.13 | 0.01 0.00 | 2.76 2.76", "Hf3 | 1.91 -1.85 2.87 | -0.05 0.01 -0.02 | 0.01 0.00 | 2.73 2.74", "O14 | -2.15 2.37 4.58 | 0.02 0.01 -0.02 | 0.00 0.00 | -1.41 -1.41"]}, "curves_in_HSE06": {"columns": "x | Q in u½Å | the cell's energy in eV above its own minimum, of Sn_Hf–v_Hf(-1) | of Sn_Hf–v_Hf(-2). Brackets mark a point that the curve leaves out, as one charge's electrons are changing their state there or before it, and a dash one that wasn't obtained.", "points": ["-1.56 | -6.73 | 2.614 | (6.073)", "-1.13 | -4.89 | 1.394 | 4.557", "-0.72 | -3.12 | 0.585 | 3.281", "-0.33 | -1.44 | 0.130 | 2.183", "0.00 | 0.00 | 0.000 | 1.338", "0.25 | 1.08 | 0.078 | 0.799", "0.50 | 2.16 | 0.318 | 0.376", "0.75 | 3.24 | 0.721 | 0.099", "1.00 | 4.32 | 1.261 | 0.000", "1.30 | 5.62 | (1.821) | 0.159", "1.58 | 6.82 | – | 0.620", "1.85 | 8.01 | – | 1.423", "2.13 | 9.19 | – | 2.627"]}, "host_crystal": {"primitive_cell_Å": ["5.1136 0.0000 -0.0068", "0.0000 5.1816 0.0000", "-0.8647 0.0000 5.2237"], "supercell_matrix": [[-1, 2, -1], [1, 2, 1], [2, -1, -1]], "nearest_image_Å": 12.4, "means_over_directions_in_r²SCAN": {"optical_permittivity": 4.55, "static_permittivity": 17.6, "mean_longitudinal_optical_phonon_meV": 83}, "masses_of_one_band_and_valley_in_HSE06": {"electron": {"density_of_states": 1.6, "harmonic_mean": 1.3}, "hole": {"density_of_states": 3.1, "harmonic_mean": 2.7}}}, "run_times": ["HSE06 relaxation and search for lower electronic states in our DFT code, 3 runs (143 atoms): 31 to 37 s each on one H100.", "HSE06 in our DFT code: both charges' relaxations, the points of both curves, and the searches for lower electronic states (143 atoms): 230 s on one H100.", "HSE06 relaxation of the perfect supercell, and band edges in the primitive cell, in our DFT code (144 atoms): 19 s on one H200.", "HSE06 electron–phonon couplings with the band edges in our DFT code (143 atoms): 176 s on one H100.", "DD-r²SCAN in our DFT code: both charges' relaxations, the points of both curves, and the searches for lower electronic states (143 atoms): 268 s on one H100.", "DD-r²SCAN relaxation of the perfect supercell, and band edges in the primitive cell, in our DFT code (144 atoms): 17 s on one H200.", "HISS in our DFT code: both charges' relaxations, the points of both curves, and the searches for lower electronic states (143 atoms): 393 s on one H100.", "HISS relaxation of the perfect supercell, and band edges in the primitive cell, in our DFT code (144 atoms): 49 s on one H200.", "r²SCAN in our DFT code: both charges' relaxations, the points of both curves, and the searches for lower electronic states (143 atoms): 1,220 s on 32 vCPUs (Intel Xeon 6975P-C).", "r²SCAN relaxation of the perfect supercell, and band edges in the primitive cell, in our DFT code (144 atoms): 20 s on 32 vCPUs (AMD EPYC)."]}